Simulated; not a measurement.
{"formula": "Ca2MgBiSb", "space_group": "Cmc2_1", "property": "lattice thermal conductivity", "of": {"temperature_K": 300}, "method": {"name": "the phonons' Boltzmann equation with three-phonon, four-phonon and isotope scattering, and wave-like tunnelling between branches, on forces from r²SCAN+rVV10", "program": "The DFT code, phono3py 4.13 and FourPhonon 1.3, with our own scripts for the force constants", "known_error": "In our test of r²SCAN near 300 K on 44 crystals that are bonded in three dimensions, it lay typically 13% above single crystals' measured values and 50% above polycrystals', and one in ten was off by a factor of 2."}, "notes": ["Ca and Mg are ordered here on sites with like surroundings, over which a real sample may mix them at random. The conductivity is the ordered model's. Scattering by disorder is left out, so the disordered alloy's may be several times lower, above all where it mixes unlike masses.", "The conductivity is a mean over directions, for the perfect lattice as it is at 0 K, whether or not that survives to this temperature.", "The force constants were fitted to the forces in 142 randomly displaced supercells, with Born charges found by perturbation theory with r²SCAN.", "The strongest bonds set the cubic forces' share, which says little of a loosely held atom.", "The carriers' medians are weighted by the heat that each mode carries, and that of the free path needn't be the product of the other two. These medians follow whichever modes still carry the heat, so more scattering can raise them.", "Branches are counted from the lowest at each wavevector.", "The phonons' mesh has 810 wavevectors, and a listed mode's share of the heat is that of all its equivalent wavevectors together. The modes nearest Γ also stand for the longer waves that the mesh misses, so their shares, and those of the lowest frequencies, depend on the mesh. The four-phonon rates are sampled at random, so the lifetime and share of a mode that is scattered mostly that way can be far off.", "Tunnelling between branches is in the conductivity, and is left out of the shares of the heat and of the medians.", "Wavevectors q are in the reciprocal axes of the conventional cell. After ≡ comes the shortest equivalent one.", "The vibrations are calculated without spin–orbit coupling, which can shift them with such heavy atoms.", "The remaining notes are on the crystal's structure and ground state.", "The ground state's two gaps alone don't show whether spin–orbit coupling has inverted the bands.", "Without spin–orbit coupling, the gap in r²SCAN+rVV10 of a compound of Pb, Bi or Po can be far wider than the real one, as it is in PbTe and Bi₂Te₃.", "With spin–orbit coupling a gap in r²SCAN+rVV10 is usually too narrow, unless the bands are inverted, so it needn't be nearer the real one than the gap without."], "values": {"conductivity_W_per_m_K": 1.2, "conductivity_by_axis_W_per_m_K": {"a": 1.6, "b": 0.99, "c": 0.88}, "isotopically_pure_conductivity_W_per_m_K": 1.2, "conductivity_in_100_nm_grains_W_per_m_K": 0.82, "conductivity_by_axis_within_one_100_nm_grain_W_per_m_K": {"a": 1.1, "b": 0.68, "c": 0.65}, "frequency_below_which_heat_is_carried_in_100_nm_grains_cm-1": {"50%": 45, "90%": 163}, "percent_of_heat_by_the_lowest_three_branches_in_100_nm_grains": 55, "lattice_thermal_diffusivity_mm2_per_s": 0.88, "isochoric_heat_capacity_MJ_per_m3_K": 1.32, "heat_carriers": {"median_free_path_nm": 31, "median_speed_km_per_s": 2.0, "median_lifetime_ps": 13, "percent_of_heat_capacity_that_carries_half_the_heat": 0.47}, "frequency_below_which_heat_is_carried_cm-1": {"50%": 31, "90%": 110}, "percent_of_heat_by_frequency_cm-1": {"0 to 20": 22, "20 to 40": 39, "40 to 60": 16, "60 to 80": 7, "80 to 100": 3, "100 to 120": 3, "120 to 140": 0, "140 to 160": 1, "160 to 180": 2, "180 to 200": 1, "over 200": 4}, "percent_of_heat_by_branch": {"1": 19, "2": 22, "3": 27, "4": 8, "5": 3, "6": 3, "7 to 30": 18}, "modes_that_carry_the_most_heat": [{"branch": 3, "at": "q = (1/15, 0, 0)", "equivalent_wavevectors": 2, "frequency_cm-1": 20, "speed_km_per_s": 4.2, "lifetime_ps": 70, "percent_of_heat": 6.0}, {"branch": 3, "at": "q = (1/15, 0, 1/9)", "equivalent_wavevectors": 4, "frequency_cm-1": 27, "speed_km_per_s": 3.8, "lifetime_ps": 24, "percent_of_heat": 3.2}, {"branch": 2, "at": "q = (1/15, 1/3, 1/9)", "equivalent_wavevectors": 8, "frequency_cm-1": 21, "speed_km_per_s": 2.0, "lifetime_ps": 40, "percent_of_heat": 3.1}, {"branch": 3, "at": "q = (0, 1/3, 0)", "equivalent_wavevectors": 2, "frequency_cm-1": 24, "speed_km_per_s": 3.6, "lifetime_ps": 32, "percent_of_heat": 3.0}, {"branch": 2, "at": "q = (0, 0, 1/9)", "equivalent_wavevectors": 2, "frequency_cm-1": 13, "speed_km_per_s": 2.5, "lifetime_ps": 82, "percent_of_heat": 2.8}, {"branch": 2, "at": "q = (1/15, 1/3, 0)", "equivalent_wavevectors": 4, "frequency_cm-1": 18, "speed_km_per_s": 2.1, "lifetime_ps": 56, "percent_of_heat": 2.6}, {"branch": 1, "at": "q = (1/15, 0, 0)", "equivalent_wavevectors": 2, "frequency_cm-1": 12, "speed_km_per_s": 2.5, "lifetime_ps": 88, "percent_of_heat": 2.6}, {"branch": 3, "at": "q = (1/15, 1/3, 0)", "equivalent_wavevectors": 4, "frequency_cm-1": 33, "speed_km_per_s": 4.0, "lifetime_ps": 13, "percent_of_heat": 2.3}], "heat_capacity_weighted_anharmonic_linewidth_percent_of_frequency": 3.1, "cubic_forces_at_classical_thermal_displacements_percent_of_harmonic": 18, "four_phonon_percent_of_heat_carrying_phonons_scattering": 18, "tunnelling_percent_of_conductivity": 9}, "structure": {"cell": {"a": 4.685, "b": 17.576, "c": 7.301}, "sites": [["Ca", "4a", 0, 0.0218, 0], ["Ca", "4a", 0, 0.1953, 0.3023], ["Mg", "4a", 0, 0.4012, 0.1681], ["Bi", "4a", 0, 0.1784, 0.777], ["Sb", "4a", 0, 0.4356, 0.7814]], "relaxed_in": "r²SCAN+rVV10", "starting_structure": "a calculated one from the Open Quantum Materials Database"}, "ground_state": {"method": "r²SCAN+rVV10", "program": "dft", "energy_above_hull_meV_per_atom": 0, "magnetic_order": "none"}, "notes_on_the_results": {"notes": ["The conductivity would be 25% higher without four-phonon scattering, and 1% lower in the relaxation-time approximation.", "Our own correction for the longest sound waves, which phono3py's mesh samples poorly, gives 15% of the conductivity.", "The grains' walls are taken to scatter every phonon. The conductivity in grains includes 0.10 W/(m K) of tunnelling, which was calculated again with the walls' scattering added to the modes' widths. The values by axis within one grain include tunnelling.", "Tunnelling isn't calculated again for the mean values without four-phonon scattering and with one isotope of each element, but is held at 0.10 W/(m K).", "By the fitted force constants, the lowest optical mode at Γ is 48 cm⁻¹, moving the atoms mostly along c, with 95% of its kinetic energy on Bi; and the lowest mode of the waves that double the cell, at the zone-boundary point q = (1, 0, 0) ≡ (0, 1, 0), is 27 cm⁻¹, moving the atoms mostly along c, with 54% of its kinetic energy on Bi, 29% on Sb and 12% on Ca. Under 40 cm⁻¹ the fit can be off by tens of cm⁻¹, and can hide a weak instability. A mode can be low because its atoms are heavy, so these shares needn't show which atom is held most loosely.", "A separate calculation of its harmonic spectrum, by frozen waves, found no imaginary mode at its own wavevectors."]}, "run_times": {"this_property": ["Drawing of randomly displaced supercells: 1 s on 4 vCPUs (Intel Xeon).", "r²SCAN+rVV10 single point, 146 runs: from 8 s (40 atoms, 4 k-points) to 72 s (50 atoms, 2×2×2 k-mesh) on 16 vCPUs, summing to 38 min.", "r²SCAN DFPT permittivity and Born charges with their ground state (10 atoms, 120 k-points, 360-point k-mesh for the density and further k-points of its own for the field's response): 82 s on 16 vCPUs (AMD EPYC).", "phono3py and FourPhonon, phonon Boltzmann transport with three-phonon scattering and randomly sampled four-phonon processes, after a fit of force constants to given forces (10 atoms, 810 three-phonon q-points): 4.0 min on 16 vCPUs (AMD EPYC).", "Together these used 12 vCPU-hours."]}}